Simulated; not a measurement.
{"fragment": "NiI2", "formula": "NiI2", "face": "Ni(111)", "about": "Part of a network of reactions for the thermal atomic layer deposition of Ni on itself. The slab was cut from the crystal at rev-vdW-DF2's lattice (a = 3.497 Å), and is 6.1 Å thick, with its lowest 50% of atoms held. It's a magnet in rev-vdW-DF2, with up to 0.7 μB on an atom, and the learned potentials that proposed its structures take no spin. In rev-vdW-DF2's tests of this slab with Cl, CO and an adatom, a finer k-mesh than the energies' moved an energy of adsorption by up to 0.01 eV (0.8%), a wider cell (where the site was the same) by 0.007 eV (0.4%), and more held layers by 0.01 eV (0.6%), where the percentages are of those energies' mean size. r²SCAN+rVV10 makes the clean slab a stronger magnet than rev-vdW-DF2 does (0.81 μB an atom against 0.65), and can stand apart on it: counted from CH₄ and H₂, it puts a C atom 0.48 eV higher, against at most 0.13 on the pure metals without spin.", "method": "Plane-wave PAW DFT. rev-vdW-DF2 made the structures and vibrations, from starts that learned potentials proposed, and r²SCAN+rVV10, optB88-vdW and RPBE are single points on those structures. optB88-vdW is close kin to rev-vdW-DF2, so their agreement shows little, and RPBE has no dispersion, so it binds large fragments too weakly. A star marks what is adsorbed. Each fragment is alone in its cell on a clean face, where a film that grows is crowded and rough. Energies are electronic, with no zero-point energy unless they say so. The slab is Ni64, with its lowest 32 atoms held, in a cell of 0.85 nm² by 22.5 Å, with a dipole correction. Its k-mesh is 2×2 shifted for structures and 3×3 shifted for energies, which are extrapolated from a Gaussian smearing of 0.2 eV. Each energy had a search for lower electronic states. rev-vdW-DF2's also tested for a magnet, and the other methods have spin only where it found one. Free molecules and solids were relaxed in rev-vdW-DF2 too, in cells and meshes of their own, and each method has one cutoff for them and the slab. Atoms count as bonded within 1.22 times the sum of their covalent radii plus 0.1 Å, and hollows of different stacking aren't told apart. Wavenumbers are with the slab held still, so by the reduced mass the stretch of a bond to one of its atoms is too low, by up to about half where that atom is much the lighter.", "search": "The learned potential PET-MAD relaxed 112 starts, which were made by docking it at random sites. It then tried 64 changes to the lowest. Another learned potential relaxed 144 more starts. DFT relaxed 5 of the proposed structures.", "known_errors": ["Against 9 binding energies of H, O and small molecules on Ru, Rh and Ir, derived from measurements, the mean absolute error was 0.33 eV (29% of the mean size) in rev-vdW-DF2, 0.49 (43%) in r²SCAN+rVV10, 0.33 (29%) in optB88-vdW and 0.29 (25%) in RPBE. In rev-vdW-DF2, all of them were too strong. RPBE's error is mostly that of NH₃ and two alkanes, which it binds too weakly or not at all. In rev-vdW-DF2, 7 differences between them of over 0.2 eV (0.61 on average) were 25% off, and 100% had the right sign. So rev-vdW-DF2 missed our pass mark (0.2 eV and 25%, with differences under 50% off and 85% right in sign). Trends between faces are barely tested. No measured case had a halogen, a precursor or a large ligand, or was on Mo or a compound.", "In all 26 whole reactions that were checked against tabulated enthalpies (of metal halides, carbonyls and RuO₄), all four methods put the way from the gaseous precursor to the film too far uphill, by a mean 1.6 to 1.9 eV a molecule (47% to 57% of the mean size). Their spread doesn't show this error, and how it's shared among the steps is unknown.", "A random 75 early fragments were searched again, about three times as hard and from another seed. In rev-vdW-DF2 that found a state over 0.1 eV lower (3% of a mean formation energy) in 6 of them, by at most 0.8 eV. The larger ones among them had had about 50 to 65 starts on PET-MAD, where later ones have 112."], "adsorption_energy_eV": {"reaction": "NiI2(g) → NiI2*", "unpaired_electrons_in_the_gas": 2, "rev-vdW-DF2": -4.16, "r²SCAN+rVV10": -4.19, "optB88-vdW": -4.03, "RPBE": -2.5, "range": "1.69 eV, 45% of their mean size (0.16 eV without RPBE)", "signs": "agree"}, "formation_energy_eV": {"reaction": "Ni(solid) + 2 HI(g) → NiI2* + H2(g)", "rev-vdW-DF2": -3.27, "r²SCAN+rVV10": -3.61, "optB88-vdW": -3.3, "RPBE": -2.11, "range": "1.50 eV, 49% of their mean size (0.34 eV without RPBE)", "signs": "agree"}, "desorption": {"about": "Whole, by detailed balance with an ideal gas, assuming that every collision sticks with no barrier, on 15 sites a nm². It may react sooner. The adsorbate's atoms vibrate harmonically on a rigid slab, with imaginary modes and those under 50 cm⁻¹ raised to that, which understates the entropy of what is loosely bound.", "°C": [200, 300, 400], "rev-vdW-DF2_zero_point_change_on_adsorbing_eV": 0.02, "free_energy_of_adsorption_at_10_Pa_eV": {"rev-vdW-DF2": [-2.8, -2.53, -2.26], "r²SCAN+rVV10": [-2.84, -2.57, -2.3], "optB88-vdW": [-2.68, -2.41, -2.14], "RPBE": [-1.15, -0.88, -0.61]}, "log10_rate_constant_per_s": {"rev-vdW-DF2": [-26.2, -18.7, -13.4], "r²SCAN+rVV10": [-26.6, -19.0, -13.6], "optB88-vdW": [-24.9, -17.6, -12.4], "RPBE": [-8.6, -4.1, -1.0], "range": [18.0, 14.9, 12.6], "range_without_RPBE": [1.7, 1.4, 1.2]}}, "in_rev-vdW-DF2": {"bonded": "Ni to 3 Ni; I to 3 Ni (×2)", "bonds_to_the_slab_Å": {"Ni1–Ni(s)": [2.37, 2.41, 2.43], "I2–Ni(s)": [2.6, 2.71, 2.74], "I3–Ni(s)": [2.6, 2.7, 2.77]}, "own_bonds_Å": {"Ni1–I2": 2.49, "Ni1–I3": 2.48}, "bader_charge_e": -0.19, "bader_charges_e": {"Ni1": 0.13, "I2": -0.16, "I3": -0.16}, "work_function_eV": {"clean": 5.33, "with_it": 4.66}, "d_band_centre_of_the_bonded_atoms_when_clean_eV": -1.46, "moment_of_the_cell_μB": {"clean": 41.45, "with_it": 41.39}, "largest_move_of_a_slab_atom_Å": 0.07, "wavenumbers_cm-1": "29 41 44 89 90 97 111 179 226", "poses_and_their_eV_above_it_on_the_structures_mesh": [["Ni to 3 Ni; I to 3 Ni (×2)", 0.0], ["Ni to 3 Ni; I to 3 Ni (×2)", 0.06], ["Ni to 3 Ni; I to 2 Ni; I to 3 Ni", 0.08], ["Ni to 3 Ni; I to 3 Ni; I to 2 Ni", 0.08]], "structure_Å": "Ni1 0.00 0.00 1.90; I2 -1.17 2.16 2.28; I3 1.30 -2.08 2.29; Ni(s) -0.11 -1.45 -0.02; Ni(s) -1.33 0.67 -0.01; Ni(s) 1.20 0.72 -0.01; Ni(s) -2.56 2.84 0.06; Ni(s) -0.03 2.87 0.05; Ni(s) 1.16 -3.59 0.06; Ni(s) 2.44 -1.42 0.05"}, "run_times": ["a search for a fragment's poses with the learned potential PET-MAD (67 atoms): 275 s on 16 vCPUs (AMD EPYC).", "relaxations with a learned potential, and not DFT (67 atoms): 13 s on one shared H100.", "rev-vdW-DF2 relaxation of a slab, 6 runs (64 to 67 atoms): 78 to 233 s each on 16 vCPUs (AMD EPYC, Intel Xeon).", "rev-vdW-DF2 single point on a slab, with a search for lower electronic states, 3 runs (64 to 67 atoms): 145 to 1,219 s each on 16 vCPUs (AMD EPYC, Intel Xeon).", "r²SCAN+rVV10 single point on a slab, with a search for lower electronic states, 2 runs (64 to 67 atoms): 550 to 1,273 s each on 16 vCPUs (Intel Xeon).", "optB88-vdW single point on a slab, with a search for lower electronic states, 2 runs (64 to 67 atoms): 158 to 211 s each on 16 vCPUs (AMD EPYC).", "RPBE single point on a slab, with a search for lower electronic states, 2 runs (64 to 67 atoms): 316 to 670 s each on 16 vCPUs (Intel Xeon).", "rev-vdW-DF2 force constants of an adsorbate by finite differences in the DFT code (67 atoms): 432 s on 16 vCPUs (AMD EPYC)."]}